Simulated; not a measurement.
{"formula": "SiO2", "space_group": "C222_1", "property": "band gap", "method": {"name": "HSE06, without phonons or spin–orbit coupling, but for the values that name the coupling", "program": "dft"}, "notes": ["Coordinates of k are in the reciprocal axes of the conventional cell."], "caution": "The crystal's structure or ground state is in some doubt; see the notes after the results.", "structure": {"cell": {"a": 4.933, "b": 8.821, "c": 8.208}, "sites": [["Si", "8c", 0.0907, 0.1639, 0.4372], ["O", "4a", 0.809, 0, 0], ["O", "4b", 0, 0.1543, 0.25], ["O", "8c", 0.1608, 0.2182, 0.9514]], "relaxed_in": "r²SCAN", "starting_structure": "a calculated one from the Materials Project"}, "values": {"band_gap_eV": 7.49, "gap_type": "direct", "valence_top_at": "Γ", "conduction_bottom_at": "Γ", "least_direct_gap_eV": 7.49, "band_gap_with_spin_orbit_eV": 7.49}, "measured": ["Measured on SiO2 (amorphous, fused silica): band gap 9.0 eV (298 K).", "Measured on SiO2 (phase not stated): band gap 9.0 eV (300 K).", "Measured on SiO2 (P42/mnm): optical gap 8.75 eV (single crystal, 290 K, optical absorption threshold)."], "ground_state": {"method": "r²SCAN", "program": "dft", "energy_above_hull_meV_per_atom": 9, "band_gap_eV": 6.33, "magnetic_order": "none"}, "notes_on_the_results": {"notes": ["The valence bands are as high at the zone-boundary point k = (0, 1, 0), to within 0.01 eV.", "Spin–orbit coupling doesn't change the gap in r²SCAN on this structure, and so is taken not to change HSE06's.", "The remaining notes are on the crystal's structure and ground state.", "The crystal's relaxation began in space group P2_1 with 12 atoms in the primitive cell, and ended within 0.03 Å of the higher symmetry of space group C222_1.", "The crystal lies 9 meV per atom above another structure of this formula, a measured one (COD 9005017) in space group P3_221."], "on_the_method": {"known_error": "In our tests on 19 crystals other than halides to which it gave over 6 eV, HSE06 missed the measured gap, mostly an edge of absorption, by 0.65 eV on average, and was usually too narrow."}}, "run_times": {"this_property": ["HSE06 single point with band energies (12 atoms, 32 k-points, bands at 1 k-point): 20 s on 16 vCPUs (Intel Xeon).", "r²SCAN+SOC single point with band energies (12 atoms, 48 k-points, with a search for the band edges): 65 s on 16 vCPUs (AMD EPYC).", "Together these used 23 vCPU-minutes.", "Of these, the runs added for a study of the band edges with spin–orbit coupling used 17 vCPU-minutes."]}}